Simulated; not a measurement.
{"formula": "La6IrIn2", "space_group": "P-62m", "property": "magnetic moments under pressure", "method": {"name": "r²SCAN, from cells of slightly less and more volume with the shape and atoms relaxed, at 0 K", "program": "dft", "known_error": "In our tests of r²SCAN on three strongly magnetic metals, the net moment's fall with pressure was within 12% of the measured one in two of them, but three times too small in YFe₂, and in 29 crystals whose d ln m/d ln V was 1 or more, another meta-GGA found no magnetic order in half, and typically differed by a factor of two in the rest."}, "notes": ["The values leave out spin–orbit coupling."], "caution": "The crystal's structure or ground state is in some doubt; see the notes after the results.", "structure": {"cell": {"a": 9.153, "c": 3.985}, "sites": [["La", "3f", 0.4011, 0, 0], ["La", "3g", 0.7651, 0, 0.5], ["Ir", "1a", 0, 0, 0], ["In", "2d", "1/3", "2/3", 0.5]], "relaxed_in": "r²SCAN", "starting_structure": "a calculated one from the Alexandria database"}, "values": {"log_moment_slope_with_log_volume": 5.81, "hydrostatic_bulk_modulus_GPa": 36.6}, "ground_state": {"method": "r²SCAN", "program": "dft", "energy_above_hull_meV_per_atom": 50, "magnetic_order": "ferrimagnetic", "kind_of_order_is_decided_in_this_method": false}, "notes_on_the_results": {"notes": ["With 2% less and more volume (steps of 0.02 in ln V), and the shape and atoms relaxed, in the same magnetic order, the pressure changes by +0.74 and −0.73 GPa, which is a bulk modulus of 36.6 GPa. Each 1% of volume changes a by 0.34% and c by 0.32%.", "The integral of the spin density's size, which is 0.29 μB per atom, changes by −14.48% when squeezed and by +8.77% when stretched, so d ln m/d ln V is 5.81. The net moment changes by −0.157 and +0.063 μB per formula unit.", "The remaining notes are on the crystal's structure and ground state.", "The magnetic order is undecided, since the lowest states are too close to rank with confidence. DFT often gives a metal weak moments that the real one lacks, so this one's may not be real.", "In its magnetic order, a distortion shifts atoms by up to 0.04 Å, which is averaged out in the structure that is given."]}, "run_times": {"this_property": ["r²SCAN relaxation in a fixed cell, 6 runs (9 atoms, 320 k-points, spin-polarised): from 73 s (1 step) to 3.3 min (5 steps) on 16 vCPUs (AMD EPYC), summing to 15 min."]}}